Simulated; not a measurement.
{"formula": "NaGeVS3", "space_group": "P2_1/m", "property": "magnetic ground state among collinear orders", "method": {"name": "r²SCAN+rVV10", "program": "dft", "known_error": "On insulators without a U in our tests, it told rightly whether a magnet has a net moment or is an antiferromagnet in 124 of 135, missed measured ordered moments by 0.4 μB on average, and gave an order to 9 of 22 that really have none. Its competing phases and elements may have used any of our builds. Put on one zero, their energies agreed within 0.13 meV per atom in nine of ten, but about one magnetic run in fifty ended in another state."}, "notes": ["The moments are spins alone, and a site's is that within a sphere whose radius is about 0.4 of its atom's shortest bond.", "A label such as S1 counts that element's sites, in the structure's order.", "Without a U, the gap in r²SCAN+rVV10 of a compound with moments on an open d shell can be several times too narrow."], "caution": "Some of these results are doubtful; see the notes after them.", "values": {"magnetic_order": "ferromagnetic", "kind_of_order_is_decided_in_this_method": false, "net_moment_μB_per_formula_unit": 2.0, "magnetisation_T": 0.19, "site_moments_μB": {"V": 1.72, "S1": -0.08, "S3": -0.03}, "list_of_orders": [{"order": "parallel spins", "energy_meV_per_magnetic_atom": 0}, {"order": "spins opposed in none of the V–V pairs at 3.14 Å, all at 6.70 Å and none at 7.93 Å", "energy_meV_per_magnetic_atom": 0.6}, {"order": "spins opposed in none of the V–V pairs at 3.14 Å, none at 6.70 Å and all at 7.93 Å", "energy_meV_per_magnetic_atom": 4.0}, {"order": "spins opposed in none of the V–V pairs at 3.14 Å, all at 6.70 Å and all at 7.93 Å", "energy_meV_per_magnetic_atom": 5.2}, {"order": "spins opposed in all of the V–V pairs at 3.14 Å, all at 6.70 Å and all at 7.93 Å", "energy_meV_per_magnetic_atom": 171}]}, "structure": {"cell": {"a": 6.703, "b": 3.606, "c": 10.211, "beta": 103.73}, "sites": [["Na", "2e", 0.061, 0.25, 0.1805], ["Ge", "2e", 0.3717, 0.25, 0.5619], ["V", "2e", 0.5432, 0.25, 0.1297], ["S", "2e", 0.2613, 0.25, 0.9432], ["S", "2e", 0.6204, 0.25, 0.7657], ["S", "2e", 0.8006, 0.25, 0.3554]], "relaxed_in": "r²SCAN+rVV10", "starting_structure": "a calculated one from the Open Quantum Materials Database"}, "ground_state": {"method": "r²SCAN+rVV10", "program": "dft", "energy_above_hull_meV_per_atom": 36}, "notes_on_the_results": {"notes": ["By their coarse meshes of k-points, the list's energies can be several meV off.", "The magnetic order is undecided, since the lowest states are too close to rank with confidence. One of them has opposed spins and no net moment, and the values are for another.", "This is the lowest state found from 12 collinear starts. The list's distances and energies, per V, are from rougher runs with fewer k-points, on the structure relaxed from parallel spins. With the full k-points, and relaxed only where that promised a gain, the best other state lies 0.6 meV per V higher. The gap depends on the order: in r²SCAN+rVV10 and on the same k-points, another state, with opposed spins and no net moment, has a gap that is 0.07 eV wider. The list leaves out further states, from +71 up."]}}